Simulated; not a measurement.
{"formula": "Ag2HgSiS4", "space_group": "I-42m", "property": "point defect", "of": {"defect": "Hg on Ag's site"}, "method": {"name": "r²SCAN supercell at one k-point, searched from several starting structures in PBEsol, corrected for its size, and set against HSE06's band edges", "program": "VASP 6.6.1, with our DFT code for the band edges and the permittivity, and pydefect 0.10.1 for the correction"}, "notes": ["Charges from +1 to −1 were calculated, in a supercell of 48 atoms whose images lie 10.5 Å apart. There, at one mean-value k-point, away from Γ, VASP relaxed twelve defect structures with PBEsol, and then, with r²SCAN, the best at each charge that the defect held. A relaxation stops, often at its first step in the second functional, once it is predicted to gain under 4 meV more in the first or 8 meV in the second, and that gain is counted. One that runs out of steps may have up to 50 meV left. The size correction (after Kumagai and Oba) uses a static permittivity of 9.4 to 15.1 by axis.", "Only the nearest neighbours are listed, so longer bonds may be left out.", "The remaining notes are on the crystal's structure and ground state.", "r²SCAN puts Cu's and Ag's filled d levels too high, so such a compound's gap is typically 0.6 to 1.1 eV too narrow, and can close."], "caution": "The crystal's structure or ground state is in some doubt; see the notes after the results.", "values": {"host_band_gap_eV": 1.53, "stable_charges": [1, 0], "transition_levels": [{"charges": "+1/0", "above_valence_band_eV": 1.51, "below_conduction_band_eV": 0.02, "kind": "shallow donor"}], "formation_energy_with_fermi_level_at_valence_band_top_eV": {"+1": -0.62, "0": 0.89, "-1": 2.57}, "formation_energy_with_fermi_level_in_mid_gap_eV": 0.14, "growth_for_these_energies": {"favours_the_defect": "most", "chemical_potentials_from_elements_at_0_K_eV": {"Hg": 0.0, "Ag": -0.05}, "in_equilibrium_with": ["elemental Hg", "solid HgS from the Materials Project", "solid Ag₄HgSi₂S₇ (structure by analogy)", "solid SiS₂ from the Materials Project"]}, "opposite_growth": {"chemical_potentials_from_elements_at_0_K_eV": {"Hg": -0.48, "Ag": -0.26}, "in_equilibrium_with": ["elemental S", "solid HgS from the Materials Project", "solid Ag₄HgSi₂S₇ (structure by analogy)", "solid Ag₈SiS₆ from the Materials Project"], "adds_to_formation_energy_eV": 0.27}}, "structure": {"cell": {"a": 5.567, "c": 11.573}, "sites": [["Ag", "4d", 0, 0.5, 0.25], ["Hg", "2a", 0, 0, 0], ["Si", "2b", 0, 0, 0.5], ["S", "8i", 0.2155, 0.2155, 0.3873]], "relaxed_in": "r²SCAN", "starting_structure": "a calculated one, made by putting other elements into a structure from the Materials Project or the Crystallography Open Database and relaxing it with the learned potential PET-OMat"}, "ground_state": {"method": "r²SCAN", "program": "our DFT code", "energy_above_hull_meV_per_atom": 10, "magnetic_order": "none"}, "notes_on_the_results": {"notes": ["Aligned by the mean electrostatic potential, HSE06's valence-band top lies 0.49 eV below r²SCAN's, and its conduction-band bottom 0.24 eV above r²SCAN's, whose gap is 0.80 eV with the supercell's settings. These values leave out spin–orbit coupling, which hardly changes the ground state's gap. Unless it is said below, a deep level stays put while those edges move, so its depth changes by that edge's shift.", "The level (+1/0) is shallow: no deeper state of its electron was found by a search that began in PBEsol, and a hydrogen-like model with a calculated band mass of 0.2 free-electron masses binds it by roughly 0.017 eV. No negative state was found to be stable in the gap (though the crossing (+1/−1) lies only 0.07 eV inside the conduction band).", "At a charge of +1, it has 4 S at 2.59 Å, where Ag had 4 S at 2.54 Å.", "At a charge of −1 it or the atoms near it can rearrange, but the best such structure that was found misses being stable by 0.15 eV where it comes nearest: it has 2 S at 2.54 to 2.99 Å, 1 Hg at 2.70 Å and 1 Ag at 2.92 Å, where Ag had 4 S at 2.54 Å (of which 2 S are now 3.16 to 3.88 Å away), and lies 2.0 Å off the site, and one Ag atom has moved 0.8 Å away from the defect's site.", "These energies put the crystal 2 meV per atom above its competing phases of other formulas, which is within the functional's error, so it is taken as level with them, which narrows the chemical potentials' range or fixes them.", "With the Fermi level less than 0.62 eV above the valence-band top its energy is below zero, so it would form until it had pushed the Fermi level back.", "The remaining notes are on the crystal's structure and ground state.", "The crystal lies 10 meV per atom above another structure of this formula, one built by analogy with a form of Cu₂HgSiS₄, in space group Pmn2_1."], "on_the_method": {"known_error": "This sort of defect wasn't checked systematically, but donors' levels deeper than 0.1 eV were 0.4 eV from measured ones on average, and anion vacancies' 0.6 eV; formation energies were 0.5 eV off for Schottky and Frenkel pairs, nearly all in halides, and a like calculation of neutral oxygen vacancies was 0.8 eV off."}}, "run_times": {"this_property": ["Our DFT code, HSE06 single point with band energies (8 atoms, 75 k-points, bands at 3 k-points): 37 s on 16 vCPUs (AMD EPYC).", "Our DFT code, r²SCAN single point with band energies (8 atoms, 147 k-points, bands at 4 k-points): 7 s on 4 vCPUs (AMD EPYC).", "Our DFT code, r²SCAN DFPT Γ-point phonons, permittivity and Born charges with their ground state (8 atoms, 147 k-points, 8×8×8 k-mesh for the density and further k-points of its own for the field's response): 43 s on 16 vCPUs (AMD EPYC).", "Our DFT code, r²SCAN DFPT Γ-point phonons with their ground state (8 atoms, 600 k-points): 47 s on 16 vCPUs (AMD EPYC).", "pydefect, finite-size charge corrections, 11 runs: 2 to 5 s each on 4 vCPUs (AMD EPYC), summing to 30 s.", "Its runs, timed or not, include those on the perfect crystal, and any on an element, but not those behind its hull of competing phases."]}}